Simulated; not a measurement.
{"step": "PF* → F* + P*", "face": "δ-Ni₂Si(100)", "about": "Part of a network of reactions for the thermal atomic layer deposition of Ni2Si on itself. The slab was cut from the crystal at rev-vdW-DF2's lattice (a = 5.016, b = 3.715, c = 7.040 Å), and is 6.9 Å thick, with its lowest 44% of atoms held and Ni outermost. In rev-vdW-DF2 it had the lowest surface energy, by only 1 to 3%, of 57 endings of 9 low-index faces that aren't polar, each in its smallest cell, at chemical potentials midway between those of the film's equilibria with its two neighbouring solids. In rev-vdW-DF2's tests of this slab with Cl, CO and an adatom, a finer k-mesh than the energies' moved an energy of adsorption by up to 0.007 eV (0.5%), a wider cell (where the site was the same) by 0.009 eV (0.7%), and more held layers by 0.07 eV (5.0%), where the percentages are of those energies' mean size. The film is taken to be this form of the crystal, though it may grow in another, or be amorphous.", "method": "Plane-wave PAW DFT in our DFT code. rev-vdW-DF2 made the structures and vibrations, from starts that learned potentials proposed, and r²SCAN+rVV10, optB88-vdW and RPBE are single points on those structures. optB88-vdW is close kin to rev-vdW-DF2, so their agreement shows little, and RPBE has no dispersion, so it binds large fragments too weakly. A star marks what is adsorbed. Each fragment is alone in its cell on a clean face, where a film that grows is crowded and rough. Energies are electronic, with no zero-point energy unless they say so. The slab is Ni48Si24, with its lowest 32 atoms held, in a cell of 1.05 nm² by 22.5 Å, with a dipole correction. Its k-mesh is 2×2 shifted for structures and 3×3 for energies, which are extrapolated from a Gaussian smearing of 0.2 eV. Each energy had a search for lower electronic states. rev-vdW-DF2's also tested for a magnet, and the other methods have spin only where it found one. Wavenumbers are with the slab held still, so by the reduced mass the stretch of a bond to one of its atoms is too low, by up to about half where that atom is much the lighter. Reactants and products are each at their lowest found, and apart, from runs that aren't among those timed here. Atoms count as bonded within 1.22 times the sum of their covalent radii plus 0.1 Å, and hollows of different stacking aren't told apart.", "search": "The learned potential PET-MAD began 18 scans and 40 guesses with the bonds half made, and refined the lowest, which it also tried at 24 other places. Another learned potential climbed from 32 copies of the lowest tops. DFT tried 3 of the lowest paths, and a lower one may exist. Moves between sites and conformers are taken to be faster than the step. One calculator jumped between all these structures, which is the likely cause of any warning on its trajectory's energy.", "known_errors": ["Against 15 barriers of small molecules on Ru, Rh, Ir and NiAl, derived from measurements (three are those of functionals that match molecular beams, one of them RPBE), the mean absolute error was 0.41 eV (46% of the mean size) in rev-vdW-DF2, 0.50 (55%) in r²SCAN+rVV10, 0.35 (39%) in optB88-vdW and 0.16 (18%) in RPBE. On average rev-vdW-DF2 put the 7 from the gas 0.56 eV (77%) too low, the 5 splittings on the surface 0.29 eV (31%) too low and the 3 recombinations 0.28 eV (22%) too high. In rev-vdW-DF2, 29 differences between them of over 0.2 eV (0.87 on average) were 58% off, and 86% had the right sign. So rev-vdW-DF2 missed our pass mark (0.2 eV and 25%, with differences under 50% off and 85% right in sign). RPBE met it. Trends between faces are barely tested. No measured case had a halogen, a precursor or a large ligand, or was on Mo or a silicide.", "A random 162 steps were searched again on PET-MAD alone, about three times as hard and from another seed. In rev-vdW-DF2 its top was over 0.1 eV lower (about 14% of a typical barrier) in 24, and that much higher in 11. Only 10 of the lower ones were converged saddles that lead to the products, and those were at most 0.5 eV lower.", "As a test of the program alone, VASP made r²SCAN+rVV10 single points on the same structures for 1099 steps of smaller fragments without spin. Its barriers differed from our DFT code's by a mean 0.004 eV (0.6% of their mean size), and by at most 0.03."], "outcome": "The top is a saddle that was converged on DFT's forces, with a negative curvature along its mode. DFT relaxations from its two sides gave the structures before and after it. Those could stop at 0.05 eV/Å, so either may be a shelf and no true minimum.", "top_above_the_reactants_eV": {"rev-vdW-DF2": 0.62, "r²SCAN+rVV10": 0.7, "optB88-vdW": 0.62, "RPBE": 0.72, "range": "0.10 eV, 15% of their mean size (0.08 eV without RPBE)"}, "reaction_energy_eV": {"rev-vdW-DF2": -0.55, "r²SCAN+rVV10": -0.53, "optB88-vdW": -0.62, "RPBE": -0.67, "range": "0.14 eV, 24% of their mean size (0.09 eV without RPBE)", "signs": "agree"}, "rates": {"about": "By transition-state theory, at kT/h over the highest in free energy of the top and the two sides, with no tunnelling, diffusion or count of equivalent paths. Where two fragments meet, a constant is per site, and is to be multiplied by both coverages. The adsorbate's atoms vibrate harmonically on a rigid slab, with imaginary modes and those under 50 cm⁻¹ raised to that, which understates the entropy of what is loosely bound.", "°C": [200, 300, 400], "forward": {"rev-vdW-DF2_zero_point_change_to_the_top_eV": -0.03, "rev-vdW-DF2_prefactor_over_the_top_at_300_°C_per_s": "2.9e+12", "log10_rate_constant_per_s": {"rev-vdW-DF2": [6.1, 7.2, 8.0], "r²SCAN+rVV10": [5.2, 6.5, 7.4], "optB88-vdW": [6.1, 7.3, 8.1], "RPBE": [5.1, 6.4, 7.3], "range": [1.0, 0.9, 0.8], "range_without_RPBE": [0.9, 0.8, 0.7]}}, "backward": {"rev-vdW-DF2_zero_point_change_to_the_top_eV": -0.02, "rev-vdW-DF2_prefactor_over_the_top_at_300_°C_per_s": "2.7e+12", "log10_rate_constant_per_s": {"rev-vdW-DF2": [0.2, 2.3, 3.8], "r²SCAN+rVV10": [-0.6, 1.7, 3.3], "optB88-vdW": [-0.6, 1.7, 3.3], "RPBE": [-2.2, 0.3, 2.1], "range": [2.4, 2.0, 1.7], "range_without_RPBE": [0.8, 0.6, 0.5]}}}, "in_rev-vdW-DF2": {"apart": {"PF*": "P to 3 Ni and 1 Si", "F*": "F to 1 Si", "P*": "P to 4 Ni and 1 Si"}, "along_the_path": {"before": {"eV_against_the_top_on_the_structures_mesh": -0.63, "parting_F1–P2_Å": 1.64, "bonded": "P to 3 Ni and 1 Si"}, "top": {"eV_against_the_top_on_the_structures_mesh": 0.0, "parting_F1–P2_Å": 1.95, "bonded": "F to 1 Si; P to 3 Ni and 1 Si"}, "after": {"eV_against_the_top_on_the_structures_mesh": -1.12, "parting_F1–P2_Å": 3.46, "bonded": "F to 1 Si; P to 3 Ni and 1 Si"}}, "at_the_top": {"bonds_to_the_slab_Å": {"F1–Si(s)": [2.09], "P2–Ni(s)": [2.13, 2.17, 2.54], "P2–Si(s)": [2.66]}, "own_bonds_Å": {"F1–P2": 1.95}, "bader_charge_e": -0.52, "bader_charges_e": {"F1": -0.76, "P2": 0.23}, "work_function_eV": {"clean": 4.95, "with_it": 5.2}, "d_band_centre_of_the_bonded_atoms_when_clean_eV": -1.52, "largest_move_of_a_slab_atom_Å": 0.25, "wavenumbers_cm-1": "229i 129 164 243 329 340", "structure_Å": "F1 0.00 0.00 1.31; P2 0.82 1.76 1.10; Si(s) 0.79 -0.66 -0.51; Ni(s) 0.40 1.46 -1.39; Si(s) 1.99 3.12 -0.85; Ni(s) -0.29 3.32 0.08; Ni(s) 2.44 0.94 -0.02"}}, "notes_on_the_results": {"doubts": ["P* moves an atom of the slab by 0.76 Å, so it doesn't simply lie on the face as that was cut."]}, "run_times": ["a search for a fragment's poses with the learned potential PET-MAD (74 atoms): 119 s on 16 vCPUs (AMD EPYC).", "a search for a step's saddles with the learned potential PET-MAD (74 atoms): 660 s on 16 vCPUs (AMD EPYC).", "rev-vdW-DF2 search for a saddle and its ends in our DFT code, with the learned potential PET-MAD choosing the steps (74 atoms): 725 s on 16 vCPUs (AMD EPYC).", "rev-vdW-DF2 relaxation of a slab in our DFT code (72 atoms): 23 s on 16 vCPUs (AMD EPYC).", "rev-vdW-DF2 single point on a slab in our DFT code, with a search for lower electronic states, 3 runs (72 to 74 atoms): 21 to 374 s each on 16 vCPUs (AMD EPYC, Intel Xeon).", "r²SCAN+rVV10 single point on a slab in our DFT code, with a search for lower electronic states, 2 runs (72 to 74 atoms): 89 to 153 s each on 16 vCPUs (AMD EPYC, Intel Xeon).", "optB88-vdW single point on a slab in our DFT code, with a search for lower electronic states, 2 runs (72 to 74 atoms): 32 to 65 s each on 16 vCPUs (AMD EPYC, Intel Xeon).", "RPBE single point on a slab in our DFT code, with a search for lower electronic states, 2 runs (72 to 74 atoms): 26 to 31 s each on 16 vCPUs (AMD EPYC).", "searches for saddles and their ends with a learned potential, and not DFT (74 atoms): 9 s on one shared H100.", "rev-vdW-DF2 force constants of an adsorbate by finite differences in our DFT code (74 atoms): 583 s on 16 vCPUs (Intel Xeon)."]}